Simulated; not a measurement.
{"formula": "K2PrBr5", "space_group": "Pnma", "property": "band gap under pressure", "method": {"name": "r²SCAN+rVV10, from cells of slightly less and more volume with the shape and atoms relaxed, at 0 K", "program": "our DFT code", "known_error": "In our tests of r²SCAN on nine mostly stiff crystals without moments, the gap's dE/d ln V was on average 1.0 eV from the measured one and its dE/dP 7 meV per GPa, though a soft crystal's error per GPa can be many times that; none of those tests used our PAW files with 4f in the core."}, "notes": ["With 4f held in the core, the band edges are those of the other electrons, and the real crystal may have a 4f level between them.", "The remaining notes are on the crystal's structure and ground state.", "Pr is calculated as trivalent, with its 4f electrons held in the core, so their moment and levels are left out. Its PAW file is pslibrary's, regenerated with an added f projector that was set by agreement with VASP.", "The gap in r²SCAN+rVV10 is usually too narrow, but the 4f levels that are left out, above all Pr's and Tb's, can really lie inside a wide gap, and make the real one narrower still."], "caution": "Some of these results are doubtful; see the notes after them.", "values": {"gap_slope_with_pressure_meV_per_GPa": -45.4, "gap_slope_with_log_volume_eV": 0.93, "least_direct_gap_slope_with_log_volume_eV": 0.14, "hydrostatic_bulk_modulus_GPa": 20.5}, "structure": {"cell": {"a": 13.174, "b": 9.166, "c": 8.355}, "sites": [["K", "8d", 0.172, 0.0054, 0.0572], ["Pr", "4c", 0.0074, 0.25, 0.5816], ["Br", "4c", 0.0053, 0.25, 0.9378], ["Br", "4c", 0.1855, 0.25, 0.3684], ["Br", "4c", 0.2886, 0.25, 0.8345], ["Br", "8d", 0.0787, 0.5464, 0.6721]], "relaxed_in": "r²SCAN+rVV10", "starting_structure": "a calculated one from the Materials Project"}, "ground_state": {"method": "r²SCAN+rVV10", "program": "our DFT code", "energy_above_hull_meV_per_atom": 0, "band_gap_eV": 4.36, "magnetic_order_without_4f_moments": "none"}, "notes_on_the_results": {"notes": ["With 2% less and more volume (steps of 0.02 in ln V), and the shape and atoms relaxed, the pressure changes by +0.43 and −0.39 GPa, which is a bulk modulus of 20.5 GPa. Each 1% of volume changes a by 0.49%, b by 0.14% and c by 0.37%.", "The r²SCAN+rVV10 gap changes by −20 meV when squeezed and by +17 meV when stretched, so dE/d ln V is 0.93 eV and dE/dP is −45.4 meV per GPa.", "The least direct gap changes by −3 meV when squeezed and by +3 meV when stretched, so its dE/d ln V is 0.14 eV and its dE/dP is −7.0 meV per GPa.", "A slope of under 1 eV in the volume is within the method's error, so even its sign is unsure."]}, "run_times": {"this_property": ["Our DFT code, r²SCAN+rVV10 relaxation in a fixed cell, 6 runs (32 atoms, 36 k-points): from 16 s (1 step) to 39 s (5 steps) on 16 vCPUs (AMD EPYC), summing to 2.8 min.", "Our DFT code, r²SCAN+rVV10 single point with band energies, 3 runs (32 atoms, 12 k-points, bands at 20 k-points): 19 to 20 s each on 16 vCPUs (AMD EPYC), summing to 59 s.", "Together these used 61 vCPU-minutes."]}}